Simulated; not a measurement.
{"material": "amorphous SiO₂/largely crystalline HfO₂ with an oxide layer of 50% Ba and 50% Dy", "family": "dipole layers between amorphous silica and largely crystalline hafnia", "design": {"dopant": "Dy", "codopant": "Ba", "share": 50}, "added_cations_1e14_per_cm2": {"Ba": 3.63, "Dy": 3.63}, "method": "Learned potentials made this structure. NEP89 quenched the two films, and PET-MAD relaxed them, and then, with every mass set to 25 u, melted the middle of the stack at 5000 K, held it at 3200 K for 4.5 ps, cooled it to 1400 K in 9 ps and then to 100 K, and relaxed it. r²SCAN in our DFT code at 500 eV (PAW, Γ point, dipole correction) then relaxed it for up to 12 steps, towards 0.12 eV/Å. Atoms tagged 0 stayed where the potentials put them, and those tagged 2 moved as one body. The undoped stacks' and crystalline oxides' values were calculated beforehand in our DFT code, with the same PAW files. A threshold shift is the vacuum step of a blank, which is the same stack with a layer of HfO₂, less this stack's. The learned potential is poor for open 4f shells, so it melted Y in place of Dy, and only the DFT relaxation tells the two apart. There Dy is trivalent, with its 4f electrons held in the core, so their levels are left out of the gap.", "check_against_measurements": "This method missed its check: for six elements, differences between mean shifts were 0.32 V off, where 0.25 was allowed and predicting no change gives 0.44. That supports a large change's direction, and not its size. The other quantities are unchecked. No measured shift was compared for Ba. Measured with Dy alone, in other stacks: about −0.25 V from a 1 nm cap, of which an unknown share reached the interface (Van Elshocht et al., Journal of Vacuum Science and Technology B 27, 209, 2009).", "limits": "There is no silicon channel, gate metal or fixed charge, and the layer was put at the interface by hand. The potentials have no explicit long-range electrostatics. PET-MAD's energies favour large dipoles more than r²SCAN's do, so it probably exaggerates differences between layers. The slab's free faces can set its gap. The melt's height is fixed by an assumed volume for each oxide, which the added thickness mostly repeats.", "note": "This is one small glass. Its step scatters from glass to glass by 0.6 to 1.2 V, depending on the layer, so only the mean of many is a prediction. A state's shares are as our DFT code divides it among the atoms, and another division would give other shares.", "caution": "Some of these results are doubtful; see the notes after them.", "zero_of_the_shifts": "The blank only adds HfO₂ to HfO₂, which should shift nothing, yet its vacuum step lies 0.26 ± 0.05 V from that of the stack with no layer, for an unknown cause. So the zero of these shifts is unsure by about that much, and those from the blank were mostly more negative than the measured ones.", "threshold_shift_of_all_cells_V": {"mean": -0.98, "standard_error": 0.08, "cells": 128, "mean_from_the_stack_with_no_layer": -0.715}, "r2SCAN": {"vacuum_step_hafnia_less_silica_eV": -0.561, "slab_gap_eV": 4.136, "highest_filled_state_shares": {"Si": 0.0, "O": 0.94, "Hf": 0.06, "Ba": 0.0, "Dy": 0.0}, "lowest_empty_state_shares": {"Si": 0.19, "O": 0.66, "Hf": 0.02, "Ba": 0.05, "Dy": 0.08}, "threshold_shift_V": -1.065, "largest_force_left_eV_per_angstrom": 0.098, "dopants": {"Ba": {"effective_coordination_number": 5.08, "oxygen_bond_angstrom": 2.652, "share_of_its_oxygens_on_Si": 0.55, "share_of_its_oxygens_on_Hf": 0.45}, "Dy": {"effective_coordination_number": 5.3, "oxygen_bond_angstrom": 2.247, "share_of_its_oxygens_on_Si": 0.42, "share_of_its_oxygens_on_Hf": 0.58}}, "Si_O_Si_bridges": 42, "oxygens_on_one_Si": 11, "O_O_bonds": 0}, "structure_from_the_learned_potentials": {"cell_angstrom": [10.5, 10.5, 30.0], "elements": "Si Si O O Si O O Si O Si Si Si O O O O Si Si O O O O Si O O O O O Si O Si O O O O O Si O Si O Si O O O O O O O O O Si O Si Si Si Si O Si O O O O O Si Si O O O O O O Si O O O O O O Hf O O O O O Hf O O Hf O Hf O O Hf O O O Hf Hf O Hf Hf O O Hf O O O O Hf Hf O Hf Hf Hf O O O O Hf O O O O O O O Hf O Hf Hf O O Hf O O O O Hf Hf Hf O Hf O O O Ba Dy Ba O Ba Dy O O O O Ba O Dy O O Dy O", "tags": "100111101110010111010010101001011010100111000111111010001110000100111010112212212112222221111121121222211212222121211112221111112122212121211122111111111111111111", "positions_angstrom": [[8.643, 4.303, 12.501], [10.06, 7.42, 6.592], [2.42, 7.739, 7.731], [3.344, 7.909, 10.122], [9.873, 1.987, 14.092], [0.669, 3.62, 9.695], [6.273, 5.988, 9.931], [6.4, 3.985, 7.139], [5.526, 9.956, 10.943], [3.967, 0.821, 14.272], [6.28, 0.078, 12.295], [7.18, 6.887, 6.286], [9.618, 8.591, 7.644], [3.675, 6.974, 12.713], [2.889, 2.609, 8.655], [0.527, 9.338, 9.939], [1.654, 1.644, 12.202], [7.749, 5.299, 9.571], [6.654, 5.325, 6.196], [1.878, 5.75, 11.052], [2.307, 5.9, 5.935], [6.117, 7.909, 5.556], [5.751, 4.857, 10.952], [0.992, 3.598, 7.129], [4.474, 4.126, 10.256], [8.722, 7.001, 5.727], [0.456, 8.215, 15.616], [6.251, 1.048, 8.703], [8.091, 9.01, 8.009], [8.155, 5.313, 13.61], [3.432, 8.661, 8.581], [1.97, 0.874, 10.837], [2.76, 1.21, 13.291], [0.709, 1.144, 8.576], [7.454, 4.248, 11.091], [4.889, 4.062, 7.708], [0.995, 4.363, 11.105], [2.571, 5.163, 8.41], [4.986, 8.916, 6.181], [1.529, 8.055, 12.293], [1.453, 0.021, 9.52], [3.594, 9.873, 14.906], [0.806, 8.001, 5.688], [0.138, 6.085, 7.353], [6.625, 2.439, 6.558], [5.343, 0.893, 13.33], [7.254, 0.998, 11.304], [10.07, 4.681, 11.839], [0.228, 1.245, 12.872], [8.988, 6.181, 9.79], [4.901, 6.28, 13.565], [2.778, 10.134, 8.574], [2.588, 7.21, 11.417], [1.266, 2.675, 8.464], [3.678, 4.028, 8.775], [6.469, 0.862, 7.078], [5.494, 5.176, 12.486], [6.924, 8.688, 14.521], [8.685, 2.823, 13.205], [7.447, 4.266, 8.338], [7.717, 10.283, 7.022], [4.834, 8.659, 7.787], [3.55, 8.438, 5.494], [6.681, 0.169, 9.985], [1.484, 5.181, 7.184], [7.299, 7.582, 7.772], [1.791, 3.264, 12.003], [7.774, 9.531, 9.521], [1.003, 0.699, 16.904], [5.354, 0.035, 6.153], [5.905, 7.469, 14.032], [2.321, 7.546, 6.116], [6.159, 9.7, 15.544], [3.037, 1.948, 18.547], [3.698, 4.371, 24.455], [6.144, 7.865, 24.503], [7.944, 0.866, 20.789], [6.463, 6.113, 22.69], [7.58, 0.865, 22.97], [5.13, 7.97, 20.571], [3.742, 6.11, 22.494], [7.895, 9.345, 18.638], [2.559, 9.5, 18.828], [8.997, 9.613, 22.494], [7.581, 4.364, 22.976], [8.951, 7.865, 24.451], [3.697, 0.866, 24.446], [2.332, 7.862, 22.972], [6.138, 0.861, 24.495], [1.422, 4.559, 19.044], [5.46, 3.257, 19.624], [9.118, 0.92, 15.029], [9.083, 9.65, 20.3], [7.813, 7.843, 20.813], [8.945, 0.867, 24.447], [3.346, 7.509, 16.132], [1.265, 7.907, 19.215], [10.245, 6.113, 24.08], [0.0, 9.432, 18.604], [2.332, 4.364, 22.977], [4.997, 9.611, 24.074], [6.462, 2.615, 22.688], [1.217, 9.614, 22.692], [6.886, 4.416, 18.9], [2.335, 4.401, 17.22], [6.142, 4.36, 24.506], [2.556, 7.871, 20.874], [8.991, 2.618, 22.494], [4.994, 6.112, 24.082], [2.328, 0.865, 22.975], [3.742, 2.621, 22.496], [9.235, 6.141, 20.377], [7.583, 7.863, 22.976], [3.883, 2.369, 20.333], [1.213, 6.112, 22.685], [10.365, 0.808, 20.332], [5.853, 7.389, 17.096], [5.116, 9.418, 18.499], [9.385, 2.634, 20.331], [8.949, 4.371, 24.452], [3.745, 9.611, 22.49], [1.212, 2.614, 22.685], [2.502, 0.772, 20.842], [7.991, 6.229, 18.713], [2.82, 4.367, 20.624], [10.424, 4.467, 20.579], [1.346, 0.738, 18.919], [8.312, 8.267, 15.166], [10.244, 9.612, 24.081], [3.938, 6.298, 20.449], [0.894, 7.861, 24.502], [0.888, 0.865, 24.504], [4.994, 2.614, 24.081], [2.766, 6.405, 18.831], [0.892, 4.361, 24.502], [7.851, 4.487, 20.835], [3.701, 7.864, 24.444], [3.954, 9.652, 20.339], [10.243, 2.614, 24.079], [6.563, 7.821, 19.046], [5.399, 5.888, 19.178], [4.667, 8.898, 16.624], [6.468, 9.612, 22.682], [8.991, 6.115, 22.494], [7.173, 9.492, 13.082], [6.316, 3.324, 14.735], [9.79, 9.812, 16.398], [6.532, 1.079, 18.395], [8.286, 2.943, 18.708], [9.248, 6.096, 16.017], [2.167, 8.24, 14.443], [0.347, 2.987, 14.909], [5.064, 0.762, 20.47], [0.196, 6.18, 18.663], [4.082, 1.936, 15.419], [9.556, 8.135, 11.378], [10.364, 7.888, 20.644], [4.287, 5.649, 17.009], [6.208, 4.302, 17.006], [4.511, 5.343, 14.792], [2.027, 2.492, 16.281], [0.556, 2.746, 18.845]]}, "structure_after_r2SCAN": {"cell_angstrom": [10.5, 10.5, 30.0], "elements": "Si Si O O Si O O Si O Si Si Si O O O O Si Si O O O O Si O O O O O Si O Si O O O O O Si O Si O Si O O O O O O O O O Si O Si Si Si Si O Si O O O O O Si Si O O O O O O Si O O O O O O Hf O O O O O Hf O O Hf O Hf O O Hf O O O Hf Hf O Hf Hf O O Hf O O O O Hf Hf O Hf Hf Hf O O O O Hf O O O O O O O Hf O Hf Hf O O Hf O O O O Hf Hf Hf O Hf O O O Ba Dy Ba O Ba Dy O O O O Ba O Dy O O Dy O", "tags": "100111101110010111010010101001011010100111000111111010001110000100111010112212212112222221111121121222211212222121211112221111112122212121211122111111111111111111", "positions_angstrom": [[8.53, 4.361, 12.346], [10.06, 7.42, 6.592], [2.42, 7.739, 7.731], [3.302, 7.887, 10.076], [9.584, 1.972, 13.864], [0.601, 3.599, 9.646], [6.197, 6.039, 9.788], [6.4, 3.985, 7.139], [5.411, 9.805, 10.731], [3.723, 0.71, 14.186], [5.986, -0.081, 12.169], [7.18, 6.887, 6.286], [9.618, 8.591, 7.644], [3.492, 6.959, 12.59], [2.889, 2.609, 8.655], [0.478, 9.355, 9.909], [1.469, 1.653, 12.17], [7.702, 5.373, 9.505], [6.654, 5.325, 6.196], [1.812, 5.7, 10.932], [2.307, 5.9, 5.935], [6.117, 7.909, 5.556], [5.71, 4.927, 10.843], [0.992, 3.598, 7.129], [4.446, 4.125, 10.236], [8.722, 7.001, 5.727], [0.121, 8.135, 15.334], [6.251, 1.048, 8.703], [8.091, 9.01, 8.009], [8.049, 5.43, 13.382], [3.432, 8.661, 8.581], [1.965, 0.833, 10.88], [2.386, 1.339, 13.48], [0.709, 1.144, 8.576], [7.374, 4.313, 10.961], [4.889, 4.062, 7.708], [0.909, 4.352, 11.043], [2.571, 5.163, 8.41], [4.986, 8.916, 6.181], [1.336, 7.985, 12.106], [1.44, 0.014, 9.521], [3.226, 9.776, 14.735], [0.806, 8.001, 5.688], [0.138, 6.085, 7.353], [6.625, 2.439, 6.558], [4.903, 0.72, 13.037], [7.037, 0.905, 11.327], [9.982, 4.683, 11.73], [-0.041, 1.258, 12.626], [8.926, 6.269, 9.742], [4.674, 6.224, 13.438], [2.778, 10.134, 8.574], [2.455, 7.175, 11.289], [1.266, 2.675, 8.464], [3.678, 4.028, 8.775], [6.469, 0.862, 7.078], [5.45, 5.275, 12.351], [6.562, 8.644, 14.498], [8.445, 2.866, 12.988], [7.447, 4.266, 8.338], [7.717, 10.283, 7.022], [4.834, 8.659, 7.787], [3.55, 8.438, 5.494], [6.619, 0.113, 9.947], [1.484, 5.181, 7.184], [7.299, 7.582, 7.772], [1.684, 3.258, 11.955], [7.776, 9.537, 9.512], [0.809, 0.64, 16.445], [5.354, 0.035, 6.153], [5.63, 7.373, 14.021], [2.321, 7.546, 6.116], [5.717, 9.7, 15.396], [2.918, 1.871, 18.052], [3.606, 4.304, 23.946], [6.051, 7.798, 23.994], [7.866, 0.794, 20.268], [6.371, 6.047, 22.182], [7.488, 0.799, 22.462], [5.047, 7.899, 20.147], [3.65, 6.043, 21.985], [7.919, 9.268, 18.099], [2.645, 9.353, 18.116], [8.904, 9.546, 21.985], [7.488, 4.298, 22.468], [8.858, 7.799, 23.942], [3.604, 0.799, 23.937], [2.239, 7.796, 22.463], [6.046, 0.794, 23.986], [1.331, 4.473, 18.592], [5.308, 3.172, 18.947], [8.797, 0.89, 14.751], [9.03, 9.596, 19.822], [7.741, 7.796, 20.318], [8.852, 0.801, 23.938], [3.05, 7.355, 15.854], [1.203, 7.81, 18.707], [10.152, 6.046, 23.571], [0.014, 9.389, 18.204], [2.239, 4.298, 22.468], [4.904, 9.544, 23.565], [6.37, 2.549, 22.179], [1.124, 9.547, 22.184], [6.809, 4.347, 18.417], [2.187, 4.323, 16.775], [6.05, 4.294, 23.997], [2.471, 7.86, 20.346], [8.898, 2.552, 21.985], [4.901, 6.045, 23.573], [2.236, 0.798, 22.466], [3.649, 2.554, 21.987], [9.158, 6.081, 19.883], [7.491, 7.796, 22.467], [3.797, 2.309, 19.82], [1.12, 6.046, 22.176], [10.293, 0.759, 19.86], [5.475, 7.373, 16.816], [5.175, 9.422, 18.208], [9.279, 2.557, 19.831], [8.856, 4.304, 23.943], [3.652, 9.544, 21.981], [1.119, 2.547, 22.176], [2.418, 0.651, 20.299], [7.91, 6.179, 18.225], [2.741, 4.285, 20.149], [10.326, 4.393, 20.093], [1.253, 0.687, 18.423], [7.963, 8.288, 15.139], [10.151, 9.546, 23.572], [3.866, 6.25, 19.989], [0.801, 7.794, 23.993], [0.795, 0.798, 23.995], [4.901, 2.547, 23.572], [2.694, 6.291, 18.386], [0.799, 4.294, 23.993], [7.755, 4.406, 20.326], [3.608, 7.797, 23.936], [3.918, 9.616, 19.87], [10.15, 2.547, 23.57], [6.473, 7.781, 18.607], [5.373, 5.797, 18.825], [4.18, 8.865, 16.517], [6.375, 9.545, 22.174], [8.898, 6.049, 21.985], [6.836, 9.364, 13.012], [6.069, 3.223, 14.369], [9.479, 9.738, 16.148], [6.436, 1.02, 17.803], [8.199, 2.866, 18.194], [9.019, 5.99, 15.747], [1.874, 8.129, 14.253], [0.034, 2.997, 14.66], [4.99, 0.752, 20.038], [0.123, 6.111, 18.195], [4.053, 1.775, 15.325], [9.401, 8.21, 11.392], [10.297, 7.799, 20.145], [4.143, 5.539, 16.662], [6.213, 4.387, 16.5], [4.197, 5.142, 14.495], [1.841, 2.437, 15.822], [0.456, 2.661, 18.358]]}, "notes_on_the_results": {"known_limit": "Where our DFT code holds a lanthanide's 4f shell in the core, it uses pslibrary's PAW files with an added f projector. That projector was set by agreement with VASP, so a repeat in VASP isn't wholly independent. "}, "run_times": ["melt and quench of 2 cells with the learned potential PET-MAD, 64 runs (162 atoms): 2,044 to 5,319 s each on 4 vCPUs (AMD EPYC, Intel Xeon).", "r²SCAN relaxation in our DFT code, 128 runs (162 atoms): 120 to 1,355 s each on 16 vCPUs (AMD EPYC, Intel Xeon).", "HSE06 single point in our DFT code, 4 runs (162 atoms): 487 to 841 s each on 16 vCPUs (AMD EPYC)."]}